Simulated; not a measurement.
{"formula": "CoAuF6", "space_group": "P-1", "property": "relaxed structure and formation energy", "method": {"name": "r²SCAN+U+rVV10 (U = 2.3 eV on Co)", "program": "our DFT code", "known_error": "On oxides and halides with a U in our tests, it missed measured formation enthalpies by 0.03 eV per atom and volumes by 2% on average; but in 131 F-rich crystals, r²SCAN+rVV10, mostly without a U, made every volume smaller than the measured one, by 6% on average. Its competing phases and elements may have used one too. Put on one zero, their energies agreed within 0.13 meV per atom in nine of ten, but about one magnetic run in fifty ended in another state."}, "notes": ["The values with spin–orbit coupling rest on a further run, with no atom moved and the spins started along c. All the others leave it out. In our tests on six compounds, our DFT code and VASP differed by 0.01 eV per atom on average in the coupling's effect on the formation energy.", "The hull is built from a list of measured and predicted phases of these elements, in the same method. Most of those were relaxed by a learned potential and then loosely by DFT, which in a few left the potential's cell as it was.", "The energies of the metals with a U, and of O₂, F₂ and Cl₂, each have a shift that is fitted to measured formation enthalpies.", "In our tests on fluorides of Cr and Co, the method favoured the metal's higher valence by about 0.2 eV per metal atom, which bears on the energy above the hull.", "A label such as F1 counts that element's sites, in the structure's order.", "The formation energy is relative to Co's fitted energy, fcc Au and F₂'s fitted energy.", "Our list of phases has no other structure of this formula, so none was compared.", "Its gap is called direct or indirect in the zone of the magnetic cell, which is twice as large as the crystal's primitive cell and folds its bands.", "In our tests on five chlorides and bromides, the gap in r²SCAN with a U was up to 1.5 eV too narrow. We have tested no fluoride, whose gap may be several eV too narrow.", "r²SCAN+U+rVV10 can choose the wrong magnetic order, or give one to a crystal that really has none."], "caution": "Some of these results are doubtful; see the notes after them.", "values": {"formation_energy_eV_per_atom": -1.609, "energy_above_hull_meV_per_atom": 14, "band_gap_eV": 1.81, "gap_is_direct": false, "least_direct_gap_eV": 1.84, "density_g_per_cm3": 5.89, "volume_Å3_per_atom": 13.03, "magnetic_order": "antiferromagnetic", "kind_of_order_is_decided_in_this_method": true, "net_moment_μB_per_formula_unit": 0.0, "formation_energy_with_spin_orbit_eV_per_atom": -1.624, "band_gap_with_spin_orbit_eV": 1.75, "dimensions_of_bonding": 2, "is_polar": false, "nearest_neighbours_Å": {"Co–F": 1.76, "Au–F": 1.94}, "neighbours": {"Co": "6 F (2 at 1.76, 2 at 2.02 and 2 at 2.03 Å, the nearest two 180° apart) [CoF₆ octahedron, uneven bonds]", "Au": "6 F (2 at 1.94, 2 at 1.95 and 2 at 2.70 Å) [AuF₄ square]", "F1": "1 Au at 1.95 Å and 1 Co at 2.03 Å (Au–F–Co 128°)", "F2": "1 Au at 1.94 Å and 1 Co at 2.02 Å (Au–F–Co 134°)", "F3": "1 Co at 1.76 Å and 1 Au at 2.70 Å (Co–F–Au 132°)"}, "shortest_distances_of_other_pairs_Å": {"Co–Au": 3.57}, "lowest_mixture_of_other_formulas": [{"formula": "AuF3", "space_group": "P6_122", "share_of_atoms": 0.5, "formation_energy_eV_per_atom": -1.131, "structure_is_from": "the Materials Project"}, {"formula": "CoF3", "space_group": "C2/c", "share_of_atoms": 0.5, "formation_energy_eV_per_atom": -2.114}], "energy_above_that_mixture_meV_per_atom": 14}, "structure": {"cell": {"a": 4.855, "b": 5.247, "c": 5.343, "alpha": 111.47, "beta": 91.17, "gamma": 121.39}, "sites": [["Co", "1a", 0, 0, 0], ["Au", "1f", 0.5, 0, 0.5], ["F", "2i", 0.081, 0.8152, 0.2465], ["F", "2i", 0.2455, 0.8499, 0.7507], ["F", "2i", 0.3731, 0.3923, 0.2036]], "relaxed_in": "r²SCAN+U+rVV10 (U = 2.3 eV on Co)", "before_relaxation": {"source": "a calculated one from the Alexandria database", "space_group": "P-1", "cell": {"a": 4.974, "b": 5.263, "c": 5.384, "alpha": 110.61, "beta": 93.27, "gamma": 117.76}, "sites": [["Co", "1a", 0, 0, 0], ["Au", "1f", 0.5, 0, 0.5], ["F", "2i", 0.0913, 0.8245, 0.2363], ["F", "2i", 0.2538, 0.8657, 0.752], ["F", "2i", 0.3362, 0.3773, 0.2033]]}}, "notes_on_the_results": {"notes": ["DFT reaches this structure both by itself and after a learned potential has taken the relaxation's first steps. No distortion of lower symmetry was looked for, except any that an order of spins or orbitals brings, so the crystal may be unstable against one.", "Through its 6 F, Co shares corners with 6 Au. Through its 6 F, Au shares corners with 6 Co.", "The strongest bonds, judged by their lengths, form layers, and the shortest contact between those is Au–F at 2.70 Å.", "Occupations of the d shells' natural orbitals, out of 1 for each spin, with U = 2.3 eV on Co: Co, majority 1.00 × 3, 0.99, 0.98 and minority 1.00, 0.31, 0.19, 0.18, 0.12.", "The electrons with a U may settle in several states, and this is the lowest that a search found in this cell."]}, "run_times": {"relaxation_and_ground_state": ["The learned potential PET-OMat, first guess at the structure, which DFT may not use (8 atoms): 11 s on 4 vCPUs (AMD EPYC).", "Our DFT code, r²SCAN+U+rVV10 single point, 10 runs: from 9 s (8 atoms, 4×4×4 k-mesh, light settings) to 41 s (8 atoms, 100 k-points, spin-polarised) on 4 vCPUs (AMD EPYC), summing to 3.1 min.", "Our DFT code, r²SCAN+U+rVV10 single point, 13 runs (spin-polarised, light settings): from 7 s (16 atoms, 30 k-points) to 15 s (16 atoms, 90 k-points) on 16 vCPUs (AMD EPYC), summing to 2.1 min.", "Our DFT code, r²SCAN+U+rVV10 search for the lowest filling of the orbitals, 4 runs (spin-polarised, light settings): from 16 s to 2.8 min (both of those: 8 atoms, 3×3×3 k-mesh) on 4 vCPUs (AMD EPYC), summing to 3.7 min.", "Our DFT code, r²SCAN+U+rVV10 relaxation, 12 runs: from 7 s (8 atoms, 4×4×4 k-mesh, spin-polarised, 2 steps) to 27 s (8 atoms, 384 k-points, spin-polarised, 2 steps) on 16 vCPUs (AMD EPYC), summing to 3.4 min.", "Our DFT code, r²SCAN+U+rVV10 single point with band energies, 3 runs (16 atoms, spin-polarised): from 11 s (32 k-points, bands at 13 k-points) to 34 s (192 k-points, bands at 172 k-points) on 16 vCPUs (AMD EPYC), summing to 74 s.", "Our DFT code, r²SCAN+U+rVV10+SOC single point with band energies (16 atoms, 32 k-points, bands at 13 k-points): 95 s on 16 vCPUs (AMD EPYC).", "Together these used 2.7 vCPU-hours."]}}